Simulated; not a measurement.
{"material": "LuNi2Ge2", "structure_type": "space group I4/mmm", "space_group": "I4/mmm (139)", "method": "Plane-wave PAW DFT, on a perfect, fully ordered crystal. r²SCAN, PBEsol and RPBE each relaxed it at 0 K within its space group, and searched its primitive cell for a lower electronic or magnetic state. Each keeps its own lattice. The main method is r²SCAN, whose lattice and moments any further method takes, with no such search. Spin–orbit coupling is left out unless it's named. Each film or square line is a flawless single crystal at 295 K, with the bulk's bands, and with walls that are assumed to scatter every electron diffusely. Grain boundaries, liners, surface states and confinement are left out, so the narrowest widths only show that model's limit. It's solved in the relaxation-time approximation, in which each state takes the transport time of the nearest patch of the Fermi surface in the bulk's full Boltzmann solution for scattering by phonons. A mean is over 192 evenly spread orientations, as for long grains in series.", "lab_check": "This model passed its lab check on elemental metals' films. With diffuse faces the main method differed from 16 measured rises in resistivity of thin single-crystal films, of 6 elemental metals and nearly all from one laboratory, by 39% on average (12 too low), where our limit for passing is 50%, and gave about half of the one magnet's. It differed from 12 less certain values by a factor of 1.5 on average. An earlier study of this model missed a stricter limit on more films. Lines are unchecked. No compound has a firm check.", "conventional_cell_by_method": {"r²SCAN": {"a_A": 3.9826, "c_A": 9.7161}, "PBEsol": {"a_A": 3.9609, "c_A": 9.6825}, "RPBE": {"a_A": 4.0657, "c_A": 9.8723}}, "primitive_cell_in_r²SCAN": {"vectors_A": [[-1.9913, 1.9913, 4.858], [1.9913, -1.9913, 4.858], [1.9913, 1.9913, -4.858]], "fractional_sites": [["Lu", 0.0, 0.0, 0.0], ["Ni", 0.75, 0.25, 0.5], ["Ni", 0.25, 0.75, 0.5], ["Ge", 0.3731, 0.3731, 0.0], ["Ge", 0.6269, 0.6269, 0.0]]}, "largest_difference_from_a_fuller_solution_on_the_Cartesian_axes_at_5_to_20_nm_percent": {"r²SCAN": 1.6, "PBEsol": 1.6, "RPBE": 1.8, "r²SCAN with spin–orbit coupling": 1.6}, "widths_nm": [2, 3, 4, 5, 7, 10, 15, 20, 30, 50], "mean_resistivity_uohm_cm": {"r²SCAN": {"bulk": 25.4, "film": [53.7, 45.0, 40.4, 37.5, 34.1, 31.4, 29.3, 28.3, 27.3, 26.5], "line": [82.8, 64.2, 54.7, 48.9, 42.2, 37.1, 33.1, 31.1, 29.1, 27.6]}, "PBEsol": {"bulk": 25.3, "film": [53.0, 44.5, 40.0, 37.1, 33.8, 31.2, 29.1, 28.1, 27.1, 26.4], "line": [81.7, 63.4, 54.0, 48.3, 41.7, 36.7, 32.8, 30.8, 28.9, 27.4]}, "RPBE": {"bulk": 27.7, "film": [56.8, 47.8, 43.0, 40.0, 36.5, 33.7, 31.6, 30.6, 29.5, 28.8], "line": [86.9, 67.6, 57.7, 51.7, 44.8, 39.5, 35.4, 33.4, 31.4, 29.9]}, "r²SCAN with spin–orbit coupling": {"bulk": 25.7, "film": [54.1, 45.4, 40.7, 37.8, 34.4, 31.8, 29.7, 28.6, 27.6, 26.8], "line": [83.4, 64.7, 55.2, 49.3, 42.6, 37.4, 33.4, 31.4, 29.4, 27.9]}}, "least_and_most_of_the_orientations_tried_in_r²SCAN_uohm_cm": {"film": {"5 nm": [21.9, 45.6], "10 nm": [18.8, 38.2], "20 nm": [17.2, 34.2]}, "line": {"5 nm": [28.1, 59.4], "10 nm": [21.9, 44.9], "20 nm": [18.7, 37.4]}}, "by_top_face_in_r²SCAN_uohm_cm": {"(001), with the current along [100]": {"film": {"5 nm": 44.9, "10 nm": 38.1, "20 nm": 34.2}, "line": {"5 nm": 58.9, "10 nm": 44.6, "20 nm": 37.3}}, "(001), with the current at right angles to [100]": {"film": {"5 nm": 44.9, "10 nm": 38.1, "20 nm": 34.2}, "line": {"5 nm": 59.0, "10 nm": 44.6, "20 nm": 37.3}}, "(100), with the current along [010]": {"film": {"5 nm": 43.7, "10 nm": 36.8, "20 nm": 33.4}, "line": {"5 nm": 58.9, "10 nm": 44.6, "20 nm": 37.3}}, "(100), with the current at right angles to [010]": {"film": {"5 nm": 21.9, "10 nm": 18.8, "20 nm": 17.2}, "line": {"5 nm": 28.1, "10 nm": 21.9, "20 nm": 18.7}}, "(110), with the current along [1-11]": {"film": {"5 nm": 27.2, "10 nm": 23.3, "20 nm": 21.2}, "line": {"5 nm": 37.3, "10 nm": 28.0, "20 nm": 23.5}}, "(110), with the current at right angles to [1-11]": {"film": {"5 nm": 36.8, "10 nm": 31.7, "20 nm": 29.0}, "line": {"5 nm": 51.4, "10 nm": 38.9, "20 nm": 32.5}}, "(101), with the current along [010]": {"film": {"5 nm": 44.9, "10 nm": 37.4, "20 nm": 33.7}, "line": {"5 nm": 59.4, "10 nm": 44.9, "20 nm": 37.4}}, "(101), with the current at right angles to [010]": {"film": {"5 nm": 26.6, "10 nm": 22.0, "20 nm": 19.8}, "line": {"5 nm": 33.4, "10 nm": 25.4, "20 nm": 21.5}}, "(111), with the current along [1-10]": {"film": {"5 nm": 41.8, "10 nm": 36.1, "20 nm": 33.1}, "line": {"5 nm": 55.4, "10 nm": 43.2, "20 nm": 36.7}}, "(111), with the current at right angles to [1-10]": {"film": {"5 nm": 24.3, "10 nm": 20.5, "20 nm": 18.6}, "line": {"5 nm": 31.2, "10 nm": 23.9, "20 nm": 20.2}}}, "mean_resistivity_of_a_10_nm_line": {"range_across_methods_as_percent_of_their_mean": 7.5, "over_copper's_in_the_same_functional": {"r²SCAN": 4.57, "PBEsol": 4.57, "RPBE": 4.55, "r²SCAN with spin–orbit coupling": 4.61}}, "mean_resistivity_of_a_5_nm_line": {"range_across_methods_as_percent_of_their_mean": 6.8, "over_copper's_in_the_same_functional": {"r²SCAN": 3.37, "PBEsol": 3.37, "RPBE": 3.35, "r²SCAN with spin–orbit coupling": 3.4}}, "run_times": ["r²SCAN relaxation of the crystal, with a search for lower electronic states, in the DFT code (5 atoms): 210 s on 32 vCPUs (AMD EPYC).", "PBEsol relaxation of the crystal, with a search for lower electronic states, in the DFT code (5 atoms): 250 s on 32 vCPUs (AMD EPYC 9755).", "RPBE relaxation of the crystal, with a search for lower electronic states, in the DFT code (5 atoms): 240 s on 32 vCPUs (Intel Xeon).", "r²SCAN phonons and phonon-limited resistivity, in the DFT code (5 atoms): 2,940 s on 32 vCPUs (AMD EPYC 9755).", "PBEsol phonons and phonon-limited resistivity, in the DFT code (5 atoms): 109 s on one H100.", "RPBE phonons and phonon-limited resistivity, in the DFT code (5 atoms): 105 s on one H100.", "r²SCAN with spin–orbit coupling phonons and phonon-limited resistivity, in the DFT code (5 atoms): 30,625 s on 32 vCPUs (Intel Xeon)."]}